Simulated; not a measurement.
{"formula": "ScNiCuSi2", "space_group": "I-4m2", "property": "surface energy and work function", "of": {"face": "(1 0 1)", "terminations": ["half a plane of Sc, with Ni at 0.88 Å beneath it as cut", "half a plane of Sc, with Cu at 0.88 Å beneath it as cut"]}, "method": {"name": "r²SCAN on a slab", "program": "dft", "known_error": "In our r²SCAN tests, work functions were 0.2 eV too low on average and up to 0.7 (37 faces of 16 crystals), and five elements' mean surface energies within 21% of measurement; compounds' are untested."}, "notes": ["The slab has no spin, so any moment that Ni would take up at the face is left out.", "The surface stress is rough: in our test on one face of a metal, it went from 0.8 to 1.9 N/m with the mesh and the thickness.", "The cut leaves half of one plane on each side, and a face that ends in a whole plane can have very different values.", "The cut breaks 20.1 Sc–Si (2.91 Å), 10.0 Ni–Cu (2.68 Å), 10.0 Sc–Cu (3.10 Å), 10.0 Sc–Ni (3.10 Å), 5.0 Cu–Si (2.30 Å) and 5.0 Ni–Si (2.30 Å) bonds per nm², for the two new faces together.", "The slab's two sides differ, so its energy and stress are their means, and any pair of numbers is in the order of the terminations.", "The slab is bare and stoichiometric. A learned potential (PET-OMat) chose its cut and starting positions, from which r²SCAN relaxed it, with its middle held. A reconstruction may have been missed, and no other thickness was tried."], "structure": {"cell": {"a": 3.789, "c": 9.799}, "sites": [["Sc", "2a", 0, 0, 0], ["Ni", "2c", 0, 0.5, 0.25], ["Cu", "2d", 0, 0.5, 0.75], ["Si", "4e", 0, 0, 0.3829]], "relaxed_in": "r²SCAN", "starting_structure": "a calculated one from the Alexandria database", "slab": {"atoms": 40, "thickness_A": 14.1, "surface_cell": {"a": 3.79, "b": 10.51, "gamma": 90.0}}}, "values": {"mean_surface_energy_J_per_m2": 1.88, "work_function_eV": [3.77, 3.63], "mean_tensile_surface_stress_averaged_over_directions_N_per_m": 0.6, "outer_atoms_move_out_from_slab_middle_A": [{"Sc": -0.33}, {"Sc": -0.34}]}, "ground_state": {"method": "r²SCAN", "program": "dft", "energy_above_hull_meV_per_atom": 3, "magnetic_order": "none"}, "notes_on_the_results": {"notes": ["Another cut of this face gives 1.85 J/m², as the mean of its two sides."]}, "run_times": {"this_property": ["The learned potential PET-OMat, first guess at the structure, which DFT may not use (5 atoms): 6 s on 4 vCPUs (Intel Xeon).", "The learned potential PET-OMat, screening and relaxations of candidate slabs, 3 runs (at most 112 atoms): from 25 s (1 face) to 2.7 min (13 faces) on 16 vCPUs (AMD EPYC), summing to 3.6 min.", "r²SCAN relaxation in a fixed cell, 6 runs (cell with vacuum): from 18 s (15 atoms, 100 k-points, 4 steps) to 2.5 min (40 atoms, 40 k-points, 5 steps) on 16 vCPUs (Intel Xeon), summing to 6.2 min.", "r²SCAN single point, 9 runs: from 26 s (10 atoms, 1,694 k-points) to 1.9 min (30 atoms, 105 k-points, cell with vacuum) on 16 vCPUs (Intel Xeon), summing to 10 min.", "r²SCAN single point, 3 runs (5 atoms): from 97 s (4,275 k-points) to 2.0 min (2,835 k-points) on 4 vCPUs (Intel Xeon), summing to 5.2 min.", "Together these used 5.7 vCPU-hours.", "These runs were for 6 cuts of its faces together."]}}